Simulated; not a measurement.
{"formula": "Rb2Au3", "space_group": "Immm", "property": "relaxed structure and formation energy", "method": {"name": "r²SCAN", "program": "our DFT code", "known_error": "On alloys and other crystals with few anions or none in our tests, it missed measured formation enthalpies by 0.05 eV per atom and volumes by 1.5% on average. Its competing phases and elements may have used one too. Put on one zero, their energies agreed within 0.13 meV per atom in nine of ten, but about one magnetic run in fifty ended in another state."}, "notes": ["A learned potential took the relaxation's first steps, and DFT finished it. No distortion of lower symmetry was looked for, except any that an order of spins or orbitals brings, so the crystal may be unstable against one.", "The values with spin–orbit coupling rest on a further run, with no atom moved. All the others leave it out. In our tests on six compounds, our DFT code and VASP differed by 0.01 eV per atom on average in the coupling's effect on the formation energy.", "The hull is built from a list of measured and predicted phases of these elements, in the same method. Most of those were relaxed by a learned potential and then loosely by DFT, which in a few left the potential's cell as it was.", "In our tests the cohesive energies of 22 transition metals missed by 0.4 eV per atom on average, and a compound carries its elements' errors in proportion.", "The states at the Fermi level are averaged over about 0.1 eV.", "A label such as Au1 counts that element's sites, in the structure's order.", "The formation energy is relative to bcc Rb and fcc Au."], "values": {"formation_energy_eV_per_atom": -0.341, "energy_above_hull_meV_per_atom": 0, "cohesive_energy_eV_per_atom": 2.69, "band_gap_eV": 0.0, "states_at_fermi_level_per_eV_per_atom": 0.19, "unenhanced_sommerfeld_coefficient_mJ_per_K2_per_mol_of_atoms": 0.46, "density_g_per_cm3": 8.68, "volume_Å3_per_atom": 29.16, "magnetic_order": "none", "formation_energy_with_spin_orbit_eV_per_atom": -0.322, "band_gap_with_spin_orbit_eV": 0.0, "states_at_fermi_level_with_spin_orbit_per_eV_per_atom": 0.2, "dimensions_of_bonding": 3, "is_polar": false, "nearest_neighbours_Å": {"Au–Au": 2.73, "Rb–Au": 3.46}, "neighbours": {"Rb": "10 Au (8 at 3.46 to 3.52 and 2 at 4.07 Å) and 4 Rb at 3.88 Å", "Au1": "4 Au at 2.85 Å and 8 Rb (4 at 3.46 and 4 at 4.07 Å) [distorted icosahedron]", "Au2": "4 Au (1 at 2.73, 1 at 2.79 and 2 at 2.85 Å) and 6 Rb (2 at 3.51 and 4 at 3.52 Å)"}, "lowest_mixture_of_other_formulas": [{"formula": "RbAu", "space_group": "Cmcm", "share_of_atoms": 0.5, "formation_energy_eV_per_atom": -0.326, "structure_is_from": "Alexandria"}, {"formula": "Rb3Au7", "space_group": "Cmmm", "share_of_atoms": 0.5, "formation_energy_eV_per_atom": -0.31, "structure_is_from": "the Materials Project"}], "energy_above_that_mixture_meV_per_atom": -23}, "measured": ["Measured at an unlisted temperature: a = 4.942 Å, b = 5.442 Å and c = 10.601 Å (Zachwieja, Journal of Alloys and Compounds, 1994; COD 1510510). The relaxed volume is 2.3% larger. In the measured cell, the relaxed fractional coordinates put every atom within 0.03 Å of its measured place.", "Measured: volume 28.51 Å³/atom (diffraction)."], "structure": {"cell": {"a": 4.98, "b": 5.512, "c": 10.625}, "sites": [["Rb", "4i", 0, 0, 0.3036], ["Au", "2b", 0, 0.5, 0.5], ["Au", "4g", 0, 0.2527, 0]], "relaxed_in": "r²SCAN", "before_relaxation": {"source": "a measured one from the Crystallography Open Database", "space_group": "Immm", "cell": {"a": 4.942, "b": 5.442, "c": 10.601}, "sites": [["Rb", "4i", 0, 0, 0.3032], ["Au", "2b", 0, 0.5, 0.5], ["Au", "4g", 0, 0.2475, 0]]}}, "notes_on_the_results": {"notes": ["The RbAu in the mixture lies 24 meV per atom below a measured form, which is in space group Pm-3m (COD 1517938).", "Another structure of this formula, one from Alexandria in space group Cmce, lies 15 meV per atom above the crystal.", "The relaxed crystal is itself among the listed phases, one from the Materials Project, and the Materials Project or the COD lists a sample in its space group.", "No lower state came from starting with parallel spins."]}, "run_times": {"relaxation_and_ground_state": ["Our DFT code, r²SCAN single point, 5 runs (5 atoms): from 7 s (240 k-points, light settings) to 17 s (600 k-points) on 4 vCPUs, summing to 59 s.", "Our DFT code, r²SCAN relaxation (5 atoms, 256 k-points, 5 steps): 18 s on 4 vCPUs (AMD EPYC).", "Our DFT code, r²SCAN relaxation (5 atoms, 600 k-points, 5 steps): 12 s on 16 vCPUs (AMD EPYC).", "Our DFT code, r²SCAN single point with band energies (5 atoms, 320 k-points, bands at 258 k-points): 32 s on 4 vCPUs (AMD EPYC).", "Our DFT code, r²SCAN single point with density of states (5 atoms, 128 k-points, 1,024-point k-mesh for the density of states): 19 s on 4 vCPUs (AMD EPYC).", "Our DFT code, r²SCAN+SOC single point with density of states (5 atoms, 128 k-points, 1,024-point k-mesh for the density of states): 13 s on 16 vCPUs (AMD EPYC).", "Together these used 15 vCPU-minutes."]}}